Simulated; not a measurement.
{"formula": "LiPdF4", "space_group": "P2_1/c", "property": "band gap", "method": {"name": "HSE06, without phonons or spin–orbit coupling", "program": "dft", "known_error": "In our one test on a magnet of a 4d or 5d metal HSE06's gap was about 2 eV wider than the measured one, and in 44 magnetic insulators of 3d metals it missed by 0.7 eV on average."}, "notes": ["Whether the gap is direct is judged in the zone of the magnetic cell, which is twice as large as the crystal's primitive cell and folds its bands.", "Excitations within a partly filled d shell can absorb light far below this gap.", "The remaining notes are on the crystal's structure and ground state.", "r²SCAN can choose the wrong magnetic order, or give one to a crystal that really has none."], "values": {"band_gap_eV": 2.81, "gap_type": "indirect", "least_direct_gap_eV": 2.89, "sizes_of_the_largest_moments_within_atomic_spheres_μB": {"Pd": 0.61}}, "structure": {"cell": {"a": 5.541, "b": 4.681, "c": 5.869, "beta": 113.98}, "sites": [["Li", "2a", 0, 0, 0], ["Pd", "2d", 0.5, 0, 0.5], ["F", "4e", 0.1637, 0.195, 0.3436], ["F", "4e", 0.3392, 0.7086, 0.6392]], "relaxed_in": "r²SCAN", "starting_structure": "a calculated one from the Open Quantum Materials Database"}, "ground_state": {"method": "r²SCAN", "program": "dft", "energy_above_hull_meV_per_atom": 15, "band_gap_eV": 1.14, "magnetic_order": "antiferromagnetic"}, "run_times": {"this_property": ["HSE06 single point with band energies (24 atoms, 24 k-points, bands at 5 k-points, spin-polarised): 72 s on 16 vCPUs (Intel Xeon)."]}}